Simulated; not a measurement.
{"formula": "SrMg2P2", "space_group": "P-3m1", "property": "surface energy and band edges", "of": {"face": "(1 0 -1 2)", "termination": "P, with Mg at 0.32 Å beneath it as cut"}, "method": {"name": "r²SCAN on a slab, with HSE06 for the band edges that are marked so", "program": "dft", "known_error": "In our tests on ten faces, ionisation energies were on average 0.4 eV off in HSE06 and 0.8 in r²SCAN, and up to 1.1 and 1.7 too low (MgO), and seven faces' affinities 0.3 and 0.4 eV off on average, and up to 0.9 and 1.2; the surface energy is untested."}, "notes": ["The band edges are the crystal's own, and leave out the face's states in the gap.", "The cut breaks 9.0 Mg–P (2.60 to 2.63 Å) and 4.5 Sr–P (3.14 Å) bonds per nm², for the two new faces together.", "The slab is bare and stoichiometric. A learned potential (PET-OMat) chose its cut and starting positions, from which r²SCAN relaxed it, with its middle held. A reconstruction may have been missed.", "The remaining notes are on the crystal's structure and ground state.", "The gap in r²SCAN is typically 20 to 30% too narrow, by our tests."], "structure": {"cell": {"a": 4.298, "c": 7.257}, "sites": [["Sr", "1a", 0, 0, 0], ["Mg", "2d", "1/3", "2/3", 0.3713], ["P", "2d", "1/3", "2/3", 0.7344]], "relaxed_in": "r²SCAN", "starting_structure": "a calculated one, made by putting other elements into a structure from the Materials Project or the Crystallography Open Database and relaxing it with the learned potential PET-OMat", "slab": {"atoms": 40, "thickness_A": 20.8, "surface_cell": {"a": 4.3, "b": 10.4, "gamma": 90.0}}}, "values": {"surface_energy_J_per_m2": 0.87, "ionisation_energy_eV": 4.6, "electron_affinity_eV": 2.79, "ionisation_energy_hse06_eV": 4.81, "electron_affinity_hse06_eV": 2.69, "gap_at_face_eV": 1.59, "filled_surface_states_above_valence_top_eV": 0.23, "tensile_surface_stress_averaged_over_directions_N_per_m": 0.1, "outer_atoms_move_out_from_slab_middle_A": {"P": -0.11}}, "ground_state": {"method": "r²SCAN", "program": "dft", "energy_above_hull_meV_per_atom": 0, "magnetic_order": "none"}, "notes_on_the_results": {"notes": ["Another cut of this face gives 0.85 J/m²."]}, "run_times": {"this_property": ["The learned potential PET-OMat, first guess at the structure, which DFT may not use (5 atoms): 6 s on 4 vCPUs (AMD EPYC).", "The learned potential PET-OMat, screening and relaxations of candidate slabs, 3 runs (at most 128 atoms): from 18 s (1 face) to 2.8 min (12 faces) on 16 vCPUs (AMD EPYC), summing to 3.6 min.", "r²SCAN relaxation in a fixed cell, 6 runs (cell with vacuum): from 18 s (25 atoms, 8 k-points, 5 steps) to 51 s (80 atoms, 4 k-points, 4 steps) on 16 vCPUs (Intel Xeon), summing to 3.1 min.", "r²SCAN relaxation in a fixed cell, 2 runs (16 k-points, cell with vacuum): 12 s (15 atoms, 2 steps) and 13 s (10 atoms, 4 steps) on 4 vCPUs (Intel Xeon).", "r²SCAN single point, 11 runs: from 6 s (10 atoms, 9 k-points, cell with vacuum) to 44 s (30 atoms, 10 k-points, cell with vacuum) on 4 vCPUs (Intel Xeon), summing to 3.4 min.", "r²SCAN single point, 5 runs (cell with vacuum): from 10 s (40 atoms, 10 k-points) to 36 s (60 atoms, 6 k-points) on 16 vCPUs, summing to 1.8 min.", "r²SCAN single point with band energies, 3 runs (cell with vacuum): from 55 s (35 atoms, 15 k-points, bands at 35 k-points) to 2.9 min (80 atoms, 6 k-points, bands at 14 k-points) on 16 vCPUs (Intel Xeon), summing to 5.0 min.", "r²SCAN single point with band energies, 3 runs: from 4 s (5 atoms, 75 k-points, bands at 1 k-point) to 23 s (15 atoms, 25 k-points, bands at 16 k-points, cell with vacuum) on 4 vCPUs (Intel Xeon), summing to 32 s.", "HSE06 single point with band energies (5 atoms, 108 k-points, bands at 2 k-points): 15 s on 16 vCPUs (Intel Xeon).", "HSE06 single point, 4 runs (cell with vacuum): from 4 s (10 atoms, 9 k-points) to 3.2 min (60 atoms, 4 k-points) on 16 vCPUs, summing to 5.0 min.", "Together these used 5.3 vCPU-hours.", "These runs were for 4 cuts of its faces together."]}}